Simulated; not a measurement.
{"formula": "LiI", "space_group": "Fm-3m", "property": "the elastic constants, and the bulk, shear and Young's moduli", "method": {"name": "small strains, starting from the crystal as relaxed in BEEF-vdW", "program": "VASP 6.6.1", "run_in": "BEEF-vdW", "as_run": ["VASP strained the relaxed crystal, in BEEF-vdW."], "in_general": "The cell is strained slightly along each independent direction, its atoms are relaxed, and the elastic constants are read from the stresses, in the ground state's own method and magnetic order. The moduli are Hill's means for a dense polycrystal at 0 K. They say how a perfect crystal gives at first, and nothing of when it yields or breaks. Our DFT code, VASP or ABINIT gives the forces and stresses, and our own scripts fit the constants to them. Outside our DFT code they also relax the atoms, and they correct VASP's stress for its cutoff."}, "notes": ["VASP strained the relaxed crystal, in BEEF-vdW."], "structure": {"cell": {"a": 6.046}, "sites": [["Li", "4a", 0, 0, 0], ["I", "4b", 0.5, 0.5, 0.5]], "relaxed_in": "BEEF-vdW", "starting_structure": "a measured one from the Crystallography Open Database"}, "values": {"bulk_modulus_in_GPa": 20, "shear_modulus_in_GPa": 13, "Young's_modulus_in_GPa": 31}, "notes_on_the_results": {"notes": ["Elastic constants in GPa (atoms relaxed under strains of about 1%): C₁₁ = 32.9, C₁₂ = 14.0, C₄₄ = 15.3.", "A polycrystal, by Hill's mean: bulk modulus 20.3 GPa, shear modulus 12.6 GPa, Young's modulus 31.4 GPa, Poisson's ratio 0.24."]}, "run_times": {"this_calculation": ["The learned potential PET-OMat, finite-difference Hessian to precondition DFT's relaxation, 2 runs (2 atoms): 1 s each on 4 vCPUs (AMD EPYC).", "VASP, BEEF-vdW relaxation in a fixed cell for the elastic constants, 2 runs (2 atoms, 7×7×7 k-mesh, 1 step): 14 to 18 s each on 16 vCPUs (AMD EPYC).", "Together these used 8.7 vCPU-minutes."]}}